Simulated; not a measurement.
{"series": "Ions by the loss of X from GeFX3, in the gas", "what_changes": "the ligand X", "about": "These values are gathered from the members' own records, and the series may have further members that aren't given here. A pair of members is compared in the methods that have both. The methods disagree on it if two put it in opposite orders, each by more than any stated margin, and it's otherwise too close to tell if one is within that margin. Signs are counted likewise. A percentage is null where the mean size is within the margin. Agreement between methods doesn't show that they're right.", "quantities": [{"quantity": "the threshold at 0 K of dissociative attachment, with the electron on what is lost, in eV", "methods_and_checks": ["A threshold is the least energy that an electron has to bring for the parts at rest, with no barrier or resonance calculated, and a negative one means that the step gives out energy. Single points in PySCF, in a triple-zeta basis with diffuse functions (quadruple zeta for CCSD(T)), on ωB97X-D3(BJ) structures, with a shared spin–orbit shift and, unless the value is vertical, zero-point energy. A member may never have been made. Each ion has the lowest form that any start reached. Other isomers weren't searched for, and may lie lower. Thresholds of attachment aren't checked against measurements."], "members": [{"member": "e⁻ + GeH3F → GeH2F + H⁻ (X = H)", "ωB97M-V": 2.77, "PBE0-D3(BJ)": 2.85, "r²SCAN-D4": 2.77, "B2GP-PLYP-D3(BJ)": 3.01, "CCSD(T)": 2.91}, {"member": "e⁻ + GeMe3F → GeMe2F + CH3⁻ (X = Me)", "ωB97M-V": 3.41, "PBE0-D3(BJ)": 3.45, "r²SCAN-D4": 3.33, "B2GP-PLYP-D3(BJ)": 3.48, "CCSD(T)": 3.48}, {"member": "e⁻ + GeFCl3 → GeFCl2 + Cl⁻ (X = Cl)", "ωB97M-V": 0.25, "PBE0-D3(BJ)": 0.27, "r²SCAN-D4": 0.2, "B2GP-PLYP-D3(BJ)": 0.33, "CCSD(T)": 0.4}, {"member": "e⁻ + GeFBr3 → GeFBr2 + Br⁻ (X = Br)", "ωB97M-V": -0.16, "PBE0-D3(BJ)": -0.13, "r²SCAN-D4": -0.21, "B2GP-PLYP-D3(BJ)": -0.06, "CCSD(T)": -0.06}, {"member": "e⁻ + GeFI3 → GeFI2 + I⁻ (X = I)", "ωB97M-V": -0.62, "PBE0-D3(BJ)": -0.57, "r²SCAN-D4": -0.69, "B2GP-PLYP-D3(BJ)": -0.47, "CCSD(T)": -0.54}, {"member": "e⁻ + GeF(NH2)3 → GeF(NH2)2 + NH2⁻ (X = NH2, amido)", "ωB97M-V": 3.12, "PBE0-D3(BJ)": 3.12, "r²SCAN-D4": 2.97, "B2GP-PLYP-D3(BJ)": 3.15, "CCSD(T)": 3.17}, {"member": "e⁻ + GeF(OH)3 → GeF(OH)2 + OH⁻ (X = OH, hydroxo)", "ωB97M-V": 2.68, "PBE0-D3(BJ)": 2.68, "r²SCAN-D4": 2.6, "B2GP-PLYP-D3(BJ)": 2.71, "CCSD(T)": 2.81}], "agreement": {"margin": 0.05, "all methods": {"on_each_member's_sign": {"agree": 7, "disagree": 0}, "on_each_pair's_order": {"agree": 21, "disagree": 0}}, "PBE0-D3(BJ) against ωB97M-V": {"on_each_member's_sign": {"agree": 7, "disagree": 0}, "on_each_pair's_order": {"agree": 21, "disagree": 0}, "mean_difference": 0.0314, "mean_absolute_difference_as_percent_of_the_mean_size": 1.7, "mean_absolute_difference_in_changes_between_members_as_percent_of_their_mean_size": 1.7}, "r²SCAN-D4 against ωB97M-V": {"on_each_member's_sign": {"agree": 7, "disagree": 0}, "on_each_pair's_order": {"agree": 21, "disagree": 0}, "mean_difference": -0.0686, "mean_absolute_difference_as_percent_of_the_mean_size": 3.7, "mean_absolute_difference_in_changes_between_members_as_percent_of_their_mean_size": 2.6}, "B2GP-PLYP-D3(BJ) against ωB97M-V": {"on_each_member's_sign": {"agree": 7, "disagree": 0}, "on_each_pair's_order": {"agree": 21, "disagree": 0}, "mean_difference": 0.1, "mean_absolute_difference_as_percent_of_the_mean_size": 5.4, "mean_absolute_difference_in_changes_between_members_as_percent_of_their_mean_size": 4.3}, "CCSD(T) against ωB97M-V": {"on_each_member's_sign": {"agree": 7, "disagree": 0}, "on_each_pair's_order": {"agree": 21, "disagree": 0}, "mean_difference": 0.103, "mean_absolute_difference_as_percent_of_the_mean_size": 5.5, "mean_absolute_difference_in_changes_between_members_as_percent_of_their_mean_size": 2.3}}}, {"quantity": "the threshold at 0 K of dissociative ionisation, in eV", "methods_and_checks": ["A threshold is the least energy that an electron has to bring for the parts at rest, with no barrier or resonance calculated, and a negative one means that the step gives out energy. Single points in PySCF, in a triple-zeta basis with diffuse functions (quadruple zeta for CCSD(T)), on ωB97X-D3(BJ) structures, with a shared spin–orbit shift and, unless the value is vertical, zero-point energy. A member may never have been made. Each ion has the lowest form that any start reached. Other isomers weren't searched for, and may lie lower. The check that follows covers only the members that are marked as within it. On 16 measured thresholds of dissociative ionisation (of halomethanes, three hydrides and three carbonyls), ωB97M-V is off by a mean of 0.25 eV (2.1%), which passes the limit of 3% that was set beforehand, as do its trends."], "members": [{"member": "e⁻ + GeH3F → GeH2F⁺ + H + 2 e⁻ (X = H)", "ωB97M-V": 11.75, "PBE0-D3(BJ)": 11.73, "r²SCAN-D4": 11.84, "B2GP-PLYP-D3(BJ)": 11.73, "CCSD(T)": 11.86}, {"member": "e⁻ + GeMe3F → GeMe2F⁺ + CH3 + 2 e⁻ (X = Me)", "ωB97M-V": 10.46, "PBE0-D3(BJ)": 10.4, "r²SCAN-D4": 10.3, "B2GP-PLYP-D3(BJ)": 10.43, "CCSD(T)": 10.58}, {"member": "e⁻ + GeFCl3 → GeFCl2⁺ + Cl + 2 e⁻ (X = Cl)", "ωB97M-V": 12.72, "PBE0-D3(BJ)": 12.72, "r²SCAN-D4": 12.77, "B2GP-PLYP-D3(BJ)": 12.69, "CCSD(T)": 12.75}, {"member": "e⁻ + GeFBr3 → GeFBr2⁺ + Br + 2 e⁻ (X = Br)", "ωB97M-V": 11.63, "PBE0-D3(BJ)": 11.71, "r²SCAN-D4": 11.76, "B2GP-PLYP-D3(BJ)": 11.67, "CCSD(T)": 11.69}, {"member": "e⁻ + GeFI3 → GeFI2⁺ + I + 2 e⁻ (X = I)", "ωB97M-V": 10.41, "PBE0-D3(BJ)": 10.51, "r²SCAN-D4": 10.48, "B2GP-PLYP-D3(BJ)": 10.45, "CCSD(T)": 10.4}, {"member": "e⁻ + GeF(NH2)3 → GeF(NH2)2⁺ + NH2 + 2 e⁻ (X = NH2, amido)", "ωB97M-V": 10.87, "PBE0-D3(BJ)": 10.78, "r²SCAN-D4": 10.72, "B2GP-PLYP-D3(BJ)": 10.85, "CCSD(T)": 10.94}, {"member": "e⁻ + GeF(OH)3 → GeF(OH)2⁺ + OH + 2 e⁻ (X = OH, hydroxo)", "ωB97M-V": 12.81, "PBE0-D3(BJ)": 12.71, "r²SCAN-D4": 12.74, "B2GP-PLYP-D3(BJ)": 12.82, "CCSD(T)": 12.93}], "agreement": {"margin": 0.05, "all methods": {"on_each_member's_sign": {"agree": 7, "disagree": 0}, "on_each_pair's_order": {"agree": 18, "disagree": 1, "too_close_to_tell": 2}}, "PBE0-D3(BJ) against ωB97M-V": {"on_each_member's_sign": {"agree": 7, "disagree": 0}, "on_each_pair's_order": {"agree": 18, "disagree": 0, "too_close_to_tell": 3}, "mean_difference": -0.0129, "mean_absolute_difference_as_percent_of_the_mean_size": 0.6, "mean_absolute_difference_in_changes_between_members_as_percent_of_their_mean_size": 7.9}, "r²SCAN-D4 against ωB97M-V": {"on_each_member's_sign": {"agree": 7, "disagree": 0}, "on_each_pair's_order": {"agree": 19, "disagree": 0, "too_close_to_tell": 2}, "mean_difference": -0.00571, "mean_absolute_difference_as_percent_of_the_mean_size": 0.9, "mean_absolute_difference_in_changes_between_members_as_percent_of_their_mean_size": 11.8}, "B2GP-PLYP-D3(BJ) against ωB97M-V": {"on_each_member's_sign": {"agree": 7, "disagree": 0}, "on_each_pair's_order": {"agree": 20, "disagree": 0, "too_close_to_tell": 1}, "mean_difference": -0.00143, "mean_absolute_difference_as_percent_of_the_mean_size": 0.2, "mean_absolute_difference_in_changes_between_members_as_percent_of_their_mean_size": 3.0}, "CCSD(T) against ωB97M-V": {"on_each_member's_sign": {"agree": 7, "disagree": 0}, "on_each_pair's_order": {"agree": 20, "disagree": 0, "too_close_to_tell": 1}, "mean_difference": 0.0714, "mean_absolute_difference_as_percent_of_the_mean_size": 0.6, "mean_absolute_difference_in_changes_between_members_as_percent_of_their_mean_size": 4.9}}}, {"quantity": "the threshold at 0 K of dissociative attachment, with the electron on what remains, in eV", "methods_and_checks": ["A threshold is the least energy that an electron has to bring for the parts at rest, with no barrier or resonance calculated, and a negative one means that the step gives out energy. Single points in PySCF, in a triple-zeta basis with diffuse functions (quadruple zeta for CCSD(T)), on ωB97X-D3(BJ) structures, with a shared spin–orbit shift and, unless the value is vertical, zero-point energy. A member may never have been made. Each ion has the lowest form that any start reached. Other isomers weren't searched for, and may lie lower. Thresholds of attachment aren't checked against measurements."], "members": [{"member": "e⁻ + GeH3F → GeH2F⁻ + H (X = H)", "ωB97M-V": 1.48, "PBE0-D3(BJ)": 1.47, "r²SCAN-D4": 1.49, "B2GP-PLYP-D3(BJ)": 1.56, "CCSD(T)": 1.6}, {"member": "e⁻ + GeMe3F → GeMe2F⁻ + CH3 (X = Me)", "ωB97M-V": 1.7, "PBE0-D3(BJ)": 1.74, "r²SCAN-D4": 1.56, "B2GP-PLYP-D3(BJ)": 1.74, "CCSD(T)": 1.75}, {"member": "e⁻ + GeFCl3 → GeFCl2⁻ + Cl (X = Cl)", "ωB97M-V": -0.03, "PBE0-D3(BJ)": 0.07, "r²SCAN-D4": 0.08, "B2GP-PLYP-D3(BJ)": 0.04, "CCSD(T)": 0.09}, {"member": "e⁻ + GeFBr3 → GeFBr2⁻ + Br (X = Br)", "ωB97M-V": -0.8, "PBE0-D3(BJ)": -0.6, "r²SCAN-D4": -0.59, "B2GP-PLYP-D3(BJ)": -0.62, "CCSD(T)": -0.64}, {"member": "e⁻ + GeFI3 → GeFI2⁻ + I (X = I)", "ωB97M-V": -1.52, "PBE0-D3(BJ)": -1.28, "r²SCAN-D4": -1.34, "B2GP-PLYP-D3(BJ)": -1.27, "CCSD(T)": -1.38}, {"member": "e⁻ + GeF(NH2)3 → GeF(NH2)2⁻ + NH2 (X = NH2, amido)", "ωB97M-V": 1.6, "PBE0-D3(BJ)": 1.64, "r²SCAN-D4": 1.5, "B2GP-PLYP-D3(BJ)": 1.68, "CCSD(T)": 1.71}, {"member": "e⁻ + GeF(OH)3 → GeF(OH)2⁻ + OH (X = OH, hydroxo)", "ωB97M-V": 1.45, "PBE0-D3(BJ)": 1.51, "r²SCAN-D4": 1.5, "B2GP-PLYP-D3(BJ)": 1.6, "CCSD(T)": 1.69}], "agreement": {"margin": 0.05, "all methods": {"on_each_member's_sign": {"agree": 6, "disagree": 0, "too_close_to_tell": 1}, "on_each_pair's_order": {"agree": 17, "disagree": 0, "too_close_to_tell": 4}}, "PBE0-D3(BJ) against ωB97M-V": {"on_each_member's_sign": {"agree": 6, "disagree": 0, "too_close_to_tell": 1}, "on_each_pair's_order": {"agree": 20, "disagree": 0, "too_close_to_tell": 1}, "mean_difference": 0.0957, "mean_absolute_difference_as_percent_of_the_mean_size": 8.0, "mean_absolute_difference_in_changes_between_members_as_percent_of_their_mean_size": 7.1}, "r²SCAN-D4 against ωB97M-V": {"on_each_member's_sign": {"agree": 6, "disagree": 0, "too_close_to_tell": 1}, "on_each_pair's_order": {"agree": 18, "disagree": 0, "too_close_to_tell": 3}, "mean_difference": 0.0457, "mean_absolute_difference_as_percent_of_the_mean_size": 9.3, "mean_absolute_difference_in_changes_between_members_as_percent_of_their_mean_size": 10.7}, "B2GP-PLYP-D3(BJ) against ωB97M-V": {"on_each_member's_sign": {"agree": 6, "disagree": 0, "too_close_to_tell": 1}, "on_each_pair's_order": {"agree": 20, "disagree": 0, "too_close_to_tell": 1}, "mean_difference": 0.121, "mean_absolute_difference_as_percent_of_the_mean_size": 9.9, "mean_absolute_difference_in_changes_between_members_as_percent_of_their_mean_size": 5.8}, "CCSD(T) against ωB97M-V": {"on_each_member's_sign": {"agree": 6, "disagree": 0, "too_close_to_tell": 1}, "on_each_pair's_order": {"agree": 18, "disagree": 0, "too_close_to_tell": 3}, "mean_difference": 0.134, "mean_absolute_difference_as_percent_of_the_mean_size": 11.0, "mean_absolute_difference_in_changes_between_members_as_percent_of_their_mean_size": 4.3}}}]}